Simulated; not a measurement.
{"formula": "Rb3Bi", "space_group": "Fm-3m", "property": "effective masses", "method": {"name": "r²SCAN+rVV10 without spin–orbit coupling or phonons, as the bare bands' conductivity masses, averaged over each edge's carriers at 300 K", "program": "The DFT code and BoltzTraP2 26.3.1", "known_error": "In our tests on two lead chalcogenides, of whose gaps spin–orbit coupling takes much, masses without it were about four times the measured ones or more."}, "notes": ["The distance to the next band is the least at one k-point, among the states within 0.1 eV of the edge.", "Spin–orbit coupling splits a degenerate valence top, and in our tests on nine cubic crystals made the holes' density-of-states mass 1.8 times lighter.", "The remaining notes are on the crystal's structure and ground state.", "The ground state's two gaps alone don't show whether spin–orbit coupling has inverted the bands.", "Without spin–orbit coupling, the gap in r²SCAN+rVV10 of a compound of Pb, Bi or Po can be far wider than the real one, as it is in PbTe and Bi₂Te₃.", "With spin–orbit coupling a gap in r²SCAN+rVV10 is usually too narrow, unless the bands are inverted, so it needn't be nearer the real one than the gap without."], "caution": "Some of these results are doubtful; see the notes after them.", "structure": {"cell": {"a": 8.893}, "sites": [["Rb", "4a", 0, 0, 0], ["Rb", "8c", 0.25, 0.25, 0.25], ["Bi", "4b", 0.5, 0.5, 0.5]], "relaxed_in": "r²SCAN+rVV10", "starting_structure": "a calculated one from the Materials Project"}, "values": {"electron_mass_mₑ": 0.12, "electron_density_of_states_mass_mₑ": 0.11, "effective_density_of_conduction_states_at_300_K_per_cm3": 9.7e+17, "conduction_bottom_at": "Γ", "distance_to_the_next_conduction_band_eV": 1.82, "hole_mass_mₑ": 1.4, "hole_density_of_states_mass_mₑ": 6.3, "effective_density_of_valence_states_at_300_K_per_cm3": 3.9e+20, "valence_top_at": "X", "distance_to_the_next_valence_band_eV": 0.0}, "ground_state": {"method": "r²SCAN+rVV10", "program": "dft", "energy_above_hull_meV_per_atom": 0, "magnetic_order": "none"}, "notes_on_the_results": {"notes": ["Spin–orbit coupling, which is left out, takes much of HSE06's gap, so the real masses may be far from these, and even several times lighter.", "Two bands meet at the valence top, to within 5 meV.", "Spin–orbit coupling may invert these bands, which would make these masses false."]}, "run_times": {"this_property": ["r²SCAN+rVV10 single point with band energies, 4 runs (4 atoms, 5×5×5 k-mesh): from 6 s (bands at 20 k-points) to 10 s (bands at 118 k-points) on 4 vCPUs (AMD EPYC), summing to 34 s.", "r²SCAN+rVV10 single point with band energies, 2 runs (4 atoms, 5×5×5 k-mesh, bands at 320 k-points): 6 to 7 s each on 16 vCPUs (AMD EPYC).", "BoltzTraP2, band interpolation and Boltzmann transport (4 atoms, 4 bands, 327 irreducible k-points): 13 s on 4 vCPUs (AMD EPYC).", "Together these used 6.6 vCPU-minutes."]}}